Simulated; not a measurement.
{"formula": "SrCa2Ir", "space_group": "Cmcm", "property": "Bader charges", "method": {"name": "r²SCAN, with Bader's analysis of the density", "program": "our DFT code", "known_error": "In our tests on over 100 crystals, our DFT code's and VASP's mean charges of an element differed by 0.01 e in the median, and by about 0.3 e at most, in perchlorates, where our DFT code's match a calculation with all the electrons."}, "notes": ["A Bader charge is not an oxidation state: in a salt it's usually smaller, and in an alloy it also counts how the atoms share the space.", "Our own script averages the atoms' charges, and gives any maximum of the density on a bond between two like atoms of a non-metal or metalloid to those atoms.", "Electrons between the atoms, as in an electride, count as an atom's unless the density has a maximum there.", "The values leave out spin–orbit coupling."], "structure": {"cell": {"a": 4.271, "b": 12.529, "c": 9.312}, "sites": [["Sr", "4c", 0, 0.0737, 0.25], ["Ca", "8f", 0, 0.3417, 0.0683], ["Ir", "4c", 0, 0.7522, 0.25]], "relaxed_in": "r²SCAN", "starting_structure": "a calculated one from the Alexandria database"}, "values": {"mean_charges_e": {"Sr": 1.07, "Ca": 0.96, "Ir": -2.99}, "mean_basin_volumes_Å3": {"Sr": 26.3, "Ca": 22.5, "Ir": 53.2}}, "ground_state": {"method": "r²SCAN", "program": "our DFT code", "energy_above_hull_meV_per_atom": 26, "magnetic_order": "none"}, "run_times": {"this_property": ["Our DFT code, r²SCAN single point with Bader charges (8 atoms, 400 k-points): 27 s on 4 vCPUs (AMD EPYC)."]}}